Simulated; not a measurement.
{"formula": "Sr3CaFe4O12", "space_group": "Amm2", "property": "Bader charges", "method": {"name": "r²SCAN+U (U = 2.5 eV on Fe), with Bader's analysis of the density", "program": "our DFT code", "known_error": "In our tests on over 100 crystals, our DFT code's and VASP's mean charges of an element differed by 0.01 e in the median, and by about 0.3 e at most, in perchlorates, where our DFT code's match a calculation with all the electrons."}, "notes": ["A Bader charge is not an oxidation state: in a salt it's usually smaller, and in an alloy it also counts how the atoms share the space.", "Our own script averages the atoms' charges, and gives any maximum of the density on a bond between two like atoms of a non-metal or metalloid to those atoms.", "Electrons between the atoms, as in an electride, count as an atom's unless the density has a maximum there.", "The remaining notes are on the crystal's structure and ground state.", "r²SCAN+U can choose the wrong magnetic order, or give one to a crystal that really has none."], "caution": "The crystal's structure or ground state is in some doubt; see the notes after the results.", "values": {"mean_charges_e": {"Sr": 1.63, "Ca": 1.64, "Fe": 1.97, "O": -1.2}, "mean_basin_volumes_Å3": {"Sr": 14.9, "Ca": 11.8, "Fe": 6.6, "O": 11.8}}, "structure": {"cell": {"a": 7.655, "b": 7.648, "c": 7.69}, "sites": [["Sr", "2a", 0, 0, 0.0018], ["Sr", "2a", 0, 0, 0.5], ["Sr", "2b", 0.5, 0, 0.5038], ["Ca", "2b", 0.5, 0, 0.0079], ["Fe", "8f", 0.2518, 0.25, 0.7528], ["O", "4c", 0.2315, 0, 0.2484], ["O", "4c", 0.2771, 0, 0.7633], ["O", "4d", 0, 0.2301, 0.7519], ["O", "4e", 0.5, 0.2238, 0.2462], ["O", "8f", 0.2529, 0.2464, 0.5026]], "relaxed_in": "r²SCAN+U (U = 2.5 eV on Fe)", "starting_structure": "a calculated one from the Alexandria database"}, "ground_state": {"method": "r²SCAN+U", "program": "our DFT code", "energy_above_hull_meV_per_atom": 12, "magnetic_order": "ferromagnetic"}, "notes_on_the_results": {"notes": ["The remaining notes are on the crystal's structure and ground state.", "The crystal comes out as a metal with its U, which suits insulators: a U favours moments, and an order of charges or orbitals that would open a gap can be missed."]}, "run_times": {"this_property": ["Our DFT code, r²SCAN+U single point with Bader charges (20 atoms, 392 k-points, spin-polarised): 83 s on 16 vCPUs (AMD EPYC)."]}}